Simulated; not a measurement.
{"formula": "AuAlSe2", "space_group": "Ibam", "property": "point defect", "of": {"defect": "interstitial Al"}, "method": {"name": "HSE06 supercell at one k-point, with the atoms held where r²SCAN+rVV10 left them after a search in PBEsol, and corrected for its size", "program": "VASP 6.6.1, with our DFT code for the band gap and the permittivities, and pydefect 0.10.1 for the correction"}, "notes": ["Charges from +3 to −3 were calculated, in a supercell of 48 atoms whose images lie 11.3 Å apart. There, at one mean-value k-point, away from Γ, VASP relaxed 38 defect structures with PBEsol, and then, with r²SCAN+rVV10, the best at each charge that the defect held. A relaxation stops, often at its first step in the second functional, once it is predicted to gain under 4 meV more in the first or 8 meV in the second, and that gain is counted. One that runs out of steps may have up to 50 meV left. The size correction (after Kumagai and Oba) uses a static permittivity of 5.9 to 9.5 by axis.", "The remaining notes are on the crystal's structure and ground state.", "The gap in r²SCAN+rVV10 is typically 20 to 30% too narrow, by our tests.", "With spin–orbit coupling a gap in r²SCAN+rVV10 is usually too narrow, so it needn't be nearer the real one than the gap without."], "caution": "Some of these results are doubtful; see the notes after them.", "values": {"host_band_gap_eV": 2.03, "stable_charges": [2, 1, 0, -1, -2], "transition_levels": [{"charges": "+2/+1", "above_valence_band_eV": 0.0, "below_conduction_band_eV": 2.03}, {"charges": "+1/0", "above_valence_band_eV": 0.87, "below_conduction_band_eV": 1.16}, {"charges": "0/-1", "above_valence_band_eV": 1.06, "below_conduction_band_eV": 0.97}, {"charges": "-1/-2", "above_valence_band_eV": 1.99, "below_conduction_band_eV": 0.04}]}, "structure": {"cell": {"a": 6.598, "b": 9.407, "c": 6.189}, "sites": [["Au", "4c", 0, 0, 0], ["Al", "4b", 0.5, 0, 0.25], ["Se", "8j", 0.1911, 0.3551, 0]], "relaxed_in": "r²SCAN+rVV10", "starting_structure": "a guess, made by putting other elements into another crystal's structure, and relaxing or resizing it with learned potentials"}, "ground_state": {"method": "r²SCAN+rVV10", "program": "our DFT code", "energy_above_hull_meV_per_atom": 1, "magnetic_order": "none"}, "notes_on_the_results": {"notes": ["VASP then ran HSE06 on 13 of the defect's structures and on the perfect cell, with the atoms held. Those are the states that were stable in r²SCAN or might become so, and the hybrid hasn't tested any other charge. The valence-band top is the perfect cell's highest level, moved by r²SCAN's step from its k-point to the true top, and the gap of 2.0 eV is HSE06's by our DFT code. These values leave out spin–orbit coupling, which narrows the ground state's gap by 0.13 eV.", "As the Fermi level rises through the gap, the defect's charge goes from +2 to +1, then 0, then −1, then −2. (+2/+1) lies 0.00 eV above the valence-band top and 2.03 eV below the conduction-band bottom. (+1/0) lies 0.87 eV above the valence-band top and 1.16 eV below the conduction-band bottom. (0/−1) lies 1.06 eV above the valence-band top and 0.97 eV below the conduction-band bottom. (−1/−2) lies 1.99 eV above the valence-band top and 0.04 eV below the conduction-band bottom.", "At a charge of +2, with one unpaired electron, it has 2 Au at 2.49 Å and 4 Se at 2.66 to 2.75 Å. At a charge of +1, it has 2 Au at 2.35 to 2.55 Å and 2 Se at 2.43 to 2.46 Å, and one Au atom has moved 2.3 Å away from it. At a charge of 0, with one unpaired electron and 45% of the atoms' spin on one Al and one Au, it has 2 Au at 2.40 to 2.55 Å and 2 Se at 2.53 to 2.64 Å, and one Au atom has moved 2.1 Å away from it. At a charge of −1, it has 2 Se at 2.36 to 2.55 Å and 3 Au at 2.46 to 2.49 Å, and one Au atom has moved 1.3 Å away from it. At a charge of −2, with one unpaired electron and 52% of the atoms' spin on three Au and one Al, it has 2 Se at 2.39 to 2.69 Å and 3 Au at 2.47 Å, and one Au atom has moved 1.4 Å away from it.", "At a charge of −3 at least one starting structure didn't settle, or rearranged the whole cell, and is left out. That near the valence-band top, and at so high a charge, (+2/+1) may not lie in the gap at all, given the error of the correction for the cell's size. That near the conduction-band bottom, and at so high a charge, (−1/−2) may not lie in the gap at all, given the error of the correction for the cell's size. At charges of −1 and −3, besides the usual starting structures, one of the structures began with this Al in the void that the usual ones gave it at a charge of +1, and two in other voids that were used for the positive charges. In r²SCAN+rVV10 the best structure at −3 came from such a starting structure. Each new best structure was then relaxed at the charges beside its own too, and that led to the best at +1, 0, −1, −2 and −3. At +1, 0, −1, −2 and −3, r²SCAN+rVV10 relaxed more than one structure, and the first was kept unless another lay over 0.05 eV lower, both with and without the size correction. At −1 a second structure is about as low, so which of them the defect takes is uncertain. At +1, 0, −1, −2 and −3 the hybrid was also run on a structure that r²SCAN+rVV10 puts close to its best, and took the lower by its own energies, which needn't be r²SCAN+rVV10's choice.", "Each charge's spin was chosen at a k-point that splits degenerate levels, and in PBEsol unless another came close there, so a higher one may be the true one. Only its likeliest places were calculated, so a lower one may have been missed. At a charge of +1 and 0 it has pushed one Au so far that it may have taken that atom's site, and left that atom as the interstitial. The two may then cost less apart. Only the nearest neighbours are listed, so longer bonds may be left out.", "The charge 0 is stable by only 0.10 eV, which is within this method's error, so it may not be stable at all.", "The remaining notes are on the crystal's structure and ground state.", "Only estimates put some other structures of this formula higher, so one may still be lower. They rest partly on a stored DFT result in our DFT code's r²SCAN+D4, shifted by a fit to the scale of our DFT code's r²SCAN+rVV10, and partly on a structure that a learned potential relaxed, and DFT didn't."], "on_the_method": {"known_error": "This sort of defect wasn't checked systematically, but donors' levels deeper than 0.1 eV were 0.3 eV from measured ones on average, and anion vacancies' 0.5 eV."}}, "run_times": {"this_property": ["Our DFT code, r²SCAN single point, 2 runs (8 atoms): 5 s (48 k-points) and 9 s (192 k-points) on 4 vCPUs (AMD EPYC).", "Our DFT code, r²SCAN single point with band energies, 5 runs (8 atoms, 48 k-points): from 5 s (bands at 7 k-points) to 16 s (bands at 76 k-points) on 4 vCPUs (AMD EPYC), summing to 38 s.", "Our DFT code, HSE06 single point with band energies (8 atoms, 48 k-points, bands at 2 k-points): 20 s on 16 vCPUs (AMD EPYC).", "Our DFT code, r²SCAN single point with band energies (8 atoms, 5×5×5 k-mesh, bands at 4 k-points): 9 s on 4 vCPUs (Intel Xeon).", "Our DFT code, r²SCAN DFPT Γ-point phonons, permittivity and Born charges with their ground state (8 atoms, 72 k-points, further k-points of its own for the field's response): 40 s on 16 vCPUs (Intel Xeon).", "pydefect, finite-size charge corrections, 60 runs: 1 to 5 s each on 4 vCPUs, summing to 2.9 min.", "Its runs, timed or not, include those on the perfect crystal, and the semilocal search for the defect's structures."]}}